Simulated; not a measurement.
{"formula": "LaCo3Ga2", "space_group": "P6/mmm", "property": "vacancy", "of": {"defect": "La vacancy", "site": ["La", "1a", 0, 0, 0], "charge": 0}, "method": {"name": "r²SCAN supercell, relaxed in a fixed cell", "program": "dft", "known_error": "In 25 pure metals the vacancy's energy was 0.3 eV from the measured one on average and up to 1.1 eV off; no alloy or metallic compound was checked, and of magnetic compounds only two oxides, whose O vacancies were 0.3 and 0.9 eV too high."}, "notes": ["It is in an antiferromagnetic supercell of 108 atoms that repeats every 12.0 Å.", "In the compound the chemical potential of La is at most its element's, and wherever it is lower, the vacancy costs less by as much.", "An element's sites are numbered in the order in which the structure lists them.", "The remaining notes are on the crystal's structure and ground state.", "r²SCAN puts the magnetic metals Cr, Fe and Co too low in energy beside many of their compounds, so one that has been made can seem unstable, most of all where that element is among its competing phases.", "r²SCAN can give a metal moments that are too large, or that the real one lacks, and can choose the wrong order."], "structure": {"cell": {"a": 8.993, "c": 3.995}, "sites": [["La", "1a", 0, 0, 0], ["La", "2d", "1/3", "2/3", 0.5], ["Co", "3f", 0.5, 0, 0], ["Co", "6l", 0.1804, 0.3608, 0], ["Ga", "6k", 0.3066, 0, 0.5]], "relaxed_in": "r²SCAN", "starting_structure": "a calculated one from the Materials Project"}, "values": {"formation_energy_with_its_atom_put_in_its_element_eV": 2.19, "the_same_with_no_atom_moved_eV": 2.69, "element_as": "double hcp La (space group P6_3/mmc)", "change_of_net_moment_muB": 2.7}, "ground_state": {"method": "r²SCAN", "program": "dft", "energy_above_hull_meV_per_atom": 158, "magnetic_order": "antiferromagnetic"}, "notes_on_the_results": {"notes": ["Of the sites that DFT relaxed, the cheapest is La1.", "Relaxing moves the nearest atoms: 6 Co by 0.24 Å inwards.", "A learned potential (PET-OMat) gave DFT its first guesses, and found no other low minimum by pushing the atoms around this vacancy. Also relaxed: La2 from a pushed guess, 1.11 eV higher (its largest move is Co's 2.21 Å and its shortest new contact is Co–Co at 2.47 Å); La2 from its first guess, 1.28 eV higher (its largest move is Ga's 0.33 Å and its shortest new contact is Ga–Ga at 2.97 Å). That comparison is only on the relaxation's coarser k-points.", "The remaining notes are on the crystal's structure and ground state.", "Another structure of this formula, one built by analogy with a form of CeCo₃Ga₂, in space group P-62m, lies 12 meV per atom below the crystal."]}, "run_times": {"this_property": ["The learned potential PET-OMat, relaxations of a supercell with a vacancy (107 atoms, 2 defect positions): 65 s on 16 vCPUs (AMD EPYC).", "r²SCAN relaxation in a fixed cell, 4 runs (3×3×3 k-mesh, spin-polarised): from 4.9 min to 11 min (both of those: 107 atoms, 5 steps) on 16 vCPUs (Intel Xeon), summing to 31 min.", "r²SCAN relaxation in a fixed cell (107 atoms, 3×3×3 k-mesh, spin-polarised, 10 steps): 25 min on 32 vCPUs (AMD EPYC).", "r²SCAN single point, 5 runs (spin-polarised): from 26 s (36 atoms, 81 k-points) to 22 min (107 atoms, 3×3×3 k-mesh) on 16 vCPUs (Intel Xeon), summing to 33 min.", "Together these used 31 vCPU-hours.", "Its runs, timed or not, include those on the perfect crystal, but not any shared ones behind its element's energy."]}}